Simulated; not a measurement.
{"formula": "Ni3Pt", "space_group": "Pm-3m", "property": "vacancy", "of": {"defect": "Pt vacancy", "charge": 0}, "method": {"name": "r²SCAN supercell, relaxed in a fixed cell", "program": "dft", "known_error": "In 25 pure metals the vacancy's energy was 0.3 eV from the measured one on average and up to 1.1 eV off; no alloy or metallic compound was checked, and of magnetic compounds only two oxides, whose O vacancies were 0.3 and 0.9 eV too high."}, "notes": ["It is in a ferromagnetic supercell of 64 atoms that repeats every 10.2 Å.", "In the compound the chemical potential of Pt is at most its element's, and wherever it is lower, the vacancy costs less by as much.", "The values leave out spin–orbit coupling.", "The remaining notes are on the crystal's structure and ground state.", "r²SCAN can give a metal moments that are too large, or that the real one lacks, and can choose the wrong order."], "structure": {"cell": {"a": 3.623}, "sites": [["Ni", "3c", 0, 0.5, 0.5], ["Pt", "1a", 0, 0, 0]], "relaxed_in": "r²SCAN", "starting_structure": "a calculated one from the Materials Project"}, "values": {"formation_energy_with_its_atom_put_in_its_element_eV": 1.99, "the_same_with_no_atom_moved_eV": 2.2, "element_as": "fcc Pt (space group Fm-3m)", "change_of_net_moment_muB": -1.2}, "ground_state": {"method": "r²SCAN", "program": "dft", "energy_above_hull_meV_per_atom": 0, "magnetic_order": "ferromagnetic"}, "notes_on_the_results": {"notes": ["Relaxing moves the nearest atoms: 12 Ni by 0.06 Å inwards on average.", "A learned potential (PET-OMat) gave DFT its first guess, and found no other low minimum by pushing the atoms around this vacancy."]}, "run_times": {"this_property": ["The learned potential PET-OMat, relaxations of a supercell with a vacancy (63 atoms, 1 defect position): 26 s on 16 vCPUs (Intel Xeon).", "r²SCAN relaxation in a fixed cell, 2 runs (3×3×3 k-mesh, spin-polarised): 54 s (63 atoms, 4 steps) and 92 s (64 atoms, 5 steps) on 16 vCPUs (AMD EPYC).", "r²SCAN single point, 2 runs (4 atoms, spin-polarised): 6 s (432 k-points) and 12 s (3,456 k-points) on 4 vCPUs (AMD EPYC).", "r²SCAN single point, 2 runs (63 atoms, spin-polarised): 38 s (3×3×3 k-mesh) and 2.0 min (6×6×6 k-mesh) on 16 vCPUs (AMD EPYC).", "Together these used 90 vCPU-minutes.", "Its runs, timed or not, include those on the perfect crystal, but not any shared ones behind its element's energy."]}}